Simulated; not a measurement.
{"formula": "C16H14O5", "space_group": "P-1", "property": "effective masses", "method": {"name": "r²SCAN+rVV10 without spin–orbit coupling or phonons, as the bare bands' conductivity masses, averaged over each edge's carriers at 300 K", "program": "The DFT code and BoltzTraP2 26.3.1"}, "notes": ["A carrier's mass is the harmonic mean over directions.", "The distance to the next band is the least at one k-point, among the states within 0.1 eV of the edge.", "Values are capped at 50 mₑ. A heavier mass is only rough, and the interpolation's noise can make it far too light.", "Coordinates of k are in the reciprocal axes of the conventional cell."], "caution": "The crystal's structure or ground state is in some doubt; see the notes after the results.", "structure": {"cell": {"a": 5.252, "b": 11.132, "c": 11.495, "alpha": 72.7, "beta": 84.35, "gamma": 79}, "sites": [["C", "2i", 0.0165, 0.1209, 0.2278], ["C", "2i", 0.0425, 0.428, 0.7057], ["C", "2i", 0.0939, 0.3123, 0.4173], ["C", "2i", 0.1025, 0.2941, 0.7718], ["C", "2i", 0.1296, 0.2035, 0.1324], ["C", "2i", 0.1454, 0.6197, 0.5566], ["C", "2i", 0.1922, 0.6086, 0.8988], ["C", "2i", 0.1973, 0.502, 0.2686], ["C", "2i", 0.1931, 0.9941, 0.2609], ["C", "2i", 0.2134, 0.4916, 0.6172], ["C", "2i", 0.2648, 0.3732, 0.3293], ["C", "2i", 0.3018, 0.9327, 0.6087], ["C", "2i", 0.3226, 0.2127, 0.7589], ["C", "2i", 0.363, 0.0822, 0.8318], ["C", "2i", 0.3859, 0.1367, 0.0999], ["C", "2i", 0.4194, 0.0064, 0.1771], ["H", "2i", 0.0461, 0.7427, 0.1616], ["H", "2i", 0.1431, 0.2122, 0.4671], ["H", "2i", 0.183, 0.9334, 0.5358], ["H", "2i", 0.196, 0.6084, 0.804], ["H", "2i", 0.2049, 0.5116, 0.9583], ["H", "2i", 0.2271, 0.9548, 0.9585], ["H", "2i", 0.2763, 0.6692, 0.4882], ["H", "2i", 0.296, 0.0288, 0.6147], ["H", "2i", 0.3303, 0.5505, 0.2002], ["H", "2i", 0.3481, 0.6531, 0.9147], ["H", "2i", 0.4005, 0.4401, 0.5964], ["H", "2i", 0.4506, 0.321, 0.3079], ["H", "2i", 0.4805, 0.241, 0.6948], ["H", "2i", 0.5005, 0.889, 0.5926], ["O", "2i", 0.0552, 0.3238, 0.0689], ["O", "2i", 0.1502, 0.9008, 0.3446], ["O", "2i", 0.1743, 0.0465, 0.9147], ["O", "2i", 0.2201, 0.8508, 0.723], ["O", "2i", 0.4562, 0.8148, 0.9789]], "relaxed_in": "r²SCAN+rVV10", "starting_structure": "a measured one from the Crystallography Open Database"}, "values": {"electron_mass_mₑ": 3.4, "electron_masses_by_direction_mₑ": {"at 25° from [1−10]": 1.8, "at 15° from [110]": 3.1, "normal to the ab plane": "over 50"}, "electron_density_of_states_mass_mₑ": 3.8, "effective_density_of_conduction_states_at_300_K_per_cm3": 1.8e+20, "conduction_bottom_at": "zone-boundary point k = (0.5, 0.5, 0)", "distance_to_the_next_conduction_band_eV": 0.2, "hole_mass_mₑ": 6.4, "hole_masses_by_direction_mₑ": {"at 21° from [1−10]": 3.0, "at 20° from [110]": 9.3, "at 7° from the normal to the ab plane": 31}, "hole_density_of_states_mass_mₑ": 6.4, "effective_density_of_valence_states_at_300_K_per_cm3": 4e+20, "valence_top_at": "zone-boundary point k = (0, 0, 0.5)", "distance_to_the_next_valence_band_eV": 0.0}, "ground_state": {"method": "r²SCAN+rVV10", "program": "dft", "energy_above_hull_meV_per_atom": 265, "magnetic_order": "none"}, "notes_on_the_results": {"notes": ["Electrons, whose edge lies at the zone-boundary point k = (0.5, 0.5, 0): 1.81 mₑ at 25° from [1−10], 3.10 at 15° from [110] and 63 normal to the ab plane, with a harmonic mean of 3.37. Their density-of-states mass, with all bands and valleys, is 3.76 mₑ. At the edge's own wavevector, the next band lies 0.29 eV higher. Among the states within 0.1 eV of the edge, that vertical distance falls to about 0.20 eV.", "The remaining notes are on the crystal's structure and ground state.", "In our tests on crystals of molecules, so narrow a gap in r²SCAN+rVV10 was typically 25 to 40% narrower than HSE06's, which may itself be too narrow."], "on_the_method": {"known_error": "We have no test on crystals of molecules or on bands as narrow as its electrons' and holes', whose masses depend strongly on the functional, and whose real carriers often hop as small polarons."}}, "run_times": {"this_property": ["r²SCAN+rVV10 single point with band energies, 5 runs (70 atoms, 16 k-points): from 21 s (bands at 7 k-points) to 2.4 min (bands at 320 k-points) on 16 vCPUs (Intel Xeon), summing to 6.4 min.", "BoltzTraP2, band interpolation and Boltzmann transport (70 atoms, 6 bands, 316 irreducible k-points): 4 s on 4 vCPUs (AMD EPYC).", "Together these used 1.7 vCPU-hours."]}}